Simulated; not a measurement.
{"material": "amorphous Y₀.₉Si₀.₁O₁.₅₅ on GaN", "family": "amorphous insulators on GaN and silicon carbide", "design": {"channel": "GaN", "host": "Y", "guest": "Si", "share": 0.1, "nitrogen": 0}, "what": "one periodic stack of amorphous Y₀.₉Si₀.₁O₁.₅₅ and GaN(0001), with two interfaces", "formula": "Ga120Y36H18N120O71Si4", "method": "Quenched from the melt with the learned potential PET-MAD, and partly relaxed in r²SCAN with the channel's inner planes held. The barriers use this stack's line-up, HSE06 edges for the channel, and dielectric-dependent PBE0 edges for the vibrating glass. The channel is two mirrored halves, whose backs are capped with hydrogen and face each other across a gap.", "check_against_measurements": {"summary": "Barriers for holes were compared with 18 photoemission values from three groups, mostly of simple oxides on GaN. A change of insulator within one group's values was 0.63 eV off, against 1.03 eV for predicting no change, but among the metal oxides alone it was hardly better than predicting no change. Barriers for electrons failed the same check (1.6 eV off, no better than no change), and oxynitrides, the interface's own dipole and the other properties are unchecked.", "properties": {"barrier for holes": {"bar": "missed, with an error in a change of 0.63 eV, where 0.5 was allowed and predicting no change gives 1.03", "least_change_taken_as_resolved": "0.65 eV"}}, "failed": {"barrier for electrons": "an error in a change of 1.63 eV, against a bar of 0.50 and 1.60 for predicting no change"}}, "known_limit": "Against 12 measured cases on GaN and SiC, ten of this method's conduction edges were within about 0.8 eV, as often high as low. MgO's was about 3 eV too low, and that of an oxide of Al and Ti 1.5 eV too high. So a change in the barrier for electrons between insulators was no better than predicting none.", "caveats": ["By our own rule, a cell is partly crystallised if its cations' strongest Bragg peak is over half a perfect crystal's. Glassy ones have 0.15 to 0.4 of it, and some lie between.", "The hybrid's gaps of these glasses can miss those of real films by about 2 eV either way. Silica's is 9.9 eV against a measured 8.9 (Afanas'ev and Stesmans, 2000), and MgO's barriers on GaN are 2.3 eV for holes and 0.1 for electrons, against a measured 1.2 and 2.8 (Supardan and colleagues, 2019)."], "quench_ps": 13.8, "partly_crystallised": false, "strongest_bragg_peak_of_the_cations": 0.225, "barriers_ev": {"electrons": 1.892, "holes": 0.971}, "r2scan_gap_at_one_k_point_ev": 2.26, "largest_force_left_ev_angstrom": 0.121, "structure_from_learned_potential": {"lattice_angstrom": [[9.567, 5.524, 0.0], [-9.567, 5.524, 0.0], [0.0, 0.0, 45.518]], "sites_fractional": [["Ga", 0.0023, 0.4971, 0.6175], ["Ga", 0.176, 0.836, 0.6185], ["Ga", 0.9995, 0.0007, 0.6159], ["Ga", 0.1696, 0.3332, 0.612], ["Ga", 0.3359, 0.6655, 0.617], ["Ga", 0.3367, 0.1646, 0.6162], ["Ga", 0.5, 0.4944, 0.6152], ["Ga", 0.6613, 0.8207, 0.6149], ["Ga", 0.5062, 0.0041, 0.6174], ["Ga", 0.6756, 0.3423, 0.6163], ["Ga", 0.8437, 0.6688, 0.6195], ["Ga", 0.8347, 0.1677, 0.6146], ["N", 0.169, 0.6646, 0.6043], ["N", 0.3387, 0.9996, 0.6022], ["N", 0.1688, 0.1646, 0.6016], ["N", 0.3367, 0.5021, 0.6011], ["N", 0.5008, 0.8329, 0.6027], ["N", 0.5035, 0.3321, 0.6019], ["N", 0.6723, 0.6608, 0.6028], ["N", 0.8269, 0.9948, 0.6027], ["N", 0.6705, 0.1713, 0.6024], ["N", 0.8431, 0.5055, 0.6023], ["N", 0.0075, 0.8359, 0.6033], ["N", 0.0006, 0.3331, 0.6009], ["Ga", 0.1667, 0.6665, 0.5602], ["Ga", 0.3337, 0.9995, 0.5596], ["Ga", 0.1671, 0.1655, 0.5589], ["Ga", 0.3344, 0.5013, 0.5586], ["Ga", 0.4998, 0.8337, 0.5595], ["Ga", 0.5004, 0.3329, 0.5592], ["Ga", 0.6683, 0.6655, 0.5595], ["Ga", 0.8325, 0.9992, 0.5592], ["Ga", 0.6665, 0.1673, 0.5594], ["Ga", 0.8349, 0.5013, 0.5597], ["Ga", 0.0011, 0.8329, 0.5603], ["Ga", 0.9995, 0.334, 0.5585], ["N", 0.0, 0.5, 0.5453], ["N", 0.1667, 0.8333, 0.5453], ["N", 0.0, 0.0, 0.5453], ["N", 0.1667, 0.3333, 0.5453], ["N", 0.3333, 0.6667, 0.5453], ["N", 0.3333, 0.1667, 0.5453], ["N", 0.5, 0.5, 0.5453], ["N", 0.6667, 0.8333, 0.5453], ["N", 0.5, 0.0, 0.5453], ["N", 0.6667, 0.3333, 0.5453], ["N", 0.8333, 0.6667, 0.5453], ["N", 0.8333, 0.1667, 0.5453], ["Ga", 0.0, 0.5, 0.5023], ["Ga", 0.1667, 0.8333, 0.5023], ["Ga", 0.0, 0.0, 0.5023], ["Ga", 0.1667, 0.3333, 0.5023], ["Ga", 0.3333, 0.6667, 0.5023], ["Ga", 0.3333, 0.1667, 0.5023], ["Ga", 0.5, 0.5, 0.5023], ["Ga", 0.6667, 0.8333, 0.5023], ["Ga", 0.5, 0.0, 0.5023], ["Ga", 0.6667, 0.3333, 0.5023], ["Ga", 0.8333, 0.6667, 0.5023], ["Ga", 0.8333, 0.1667, 0.5023], ["N", 0.1667, 0.6667, 0.4882], ["N", 0.3333, 1.0, 0.4882], ["N", 0.1667, 0.1667, 0.4882], ["N", 0.3333, 0.5, 0.4882], ["N", 0.5, 0.8333, 0.4882], ["N", 0.5, 0.3333, 0.4882], ["N", 0.6667, 0.6667, 0.4882], ["N", 0.8333, 1.0, 0.4882], ["N", 0.6667, 0.1667, 0.4882], ["N", 0.8333, 0.5, 0.4882], ["N", 0.0, 0.8333, 0.4882], ["N", 1.0, 0.3333, 0.4882], ["Ga", 0.1667, 0.6667, 0.4452], ["Ga", 0.3333, 1.0, 0.4452], ["Ga", 0.1667, 0.1667, 0.4452], ["Ga", 0.3333, 0.5, 0.4452], ["Ga", 0.5, 0.8333, 0.4452], ["Ga", 0.5, 0.3333, 0.4452], ["Ga", 0.6667, 0.6667, 0.4452], ["Ga", 0.8333, 1.0, 0.4452], ["Ga", 0.6667, 0.1667, 0.4452], ["Ga", 0.8333, 0.5, 0.4452], ["Ga", 0.0, 0.8333, 0.4452], ["Ga", 1.0, 0.3333, 0.4452], ["N", 0.0, 0.5, 0.4312], ["N", 0.1667, 0.8333, 0.4312], ["N", 0.0, 0.0, 0.4312], ["N", 0.1667, 0.3333, 0.4312], ["N", 0.3333, 0.6667, 0.4312], ["N", 0.3333, 0.1667, 0.4312], ["N", 0.5, 0.5, 0.4312], ["N", 0.6667, 0.8333, 0.4312], ["N", 0.5, 0.0, 0.4312], ["N", 0.6667, 0.3333, 0.4312], ["N", 0.8333, 0.6667, 0.4312], ["N", 0.8333, 0.1667, 0.4312], ["Ga", 0.0, 0.5, 0.3882], ["Ga", 0.1667, 0.8333, 0.3882], ["Ga", 0.0, 0.0, 0.3882], ["Ga", 0.1667, 0.3333, 0.3882], ["Ga", 0.3333, 0.6667, 0.3882], ["Ga", 0.3333, 0.1667, 0.3882], ["Ga", 0.5, 0.5, 0.3882], ["Ga", 0.6667, 0.8333, 0.3882], ["Ga", 0.5, 0.0, 0.3882], ["Ga", 0.6667, 0.3333, 0.3882], ["Ga", 0.8333, 0.6667, 0.3882], ["Ga", 0.8333, 0.1667, 0.3882], ["N", 0.1667, 0.6667, 0.3741], ["N", 0.3333, 1.0, 0.3741], ["N", 0.1667, 0.1667, 0.3741], ["N", 0.3333, 0.5, 0.3741], ["N", 0.5, 0.8333, 0.3741], ["N", 0.5, 0.3333, 0.3741], ["N", 0.6667, 0.6667, 0.3741], ["N", 0.8333, 1.0, 0.3741], ["N", 0.6667, 0.1667, 0.3741], ["N", 0.8333, 0.5, 0.3741], ["N", 0.0, 0.8333, 0.3741], ["N", 1.0, 0.3333, 0.3741], ["H", 0.3333, 1.0, 0.3517], ["H", 0.1667, 0.1667, 0.3517], ["H", 0.3333, 0.5, 0.3517], ["H", 0.5, 0.8333, 0.3517], ["H", 0.6667, 0.6667, 0.3517], ["H", 0.6667, 0.1667, 0.3517], ["H", 0.8333, 0.5, 0.3517], ["H", 0.0, 0.8333, 0.3517], ["H", 1.0, 0.3333, 0.3517], ["Ga", 0.9955, 0.5029, 0.0006], ["Ga", 0.1607, 0.8338, 0.9976], ["Ga", 0.9992, 0.0038, 0.9982], ["Ga", 0.1637, 0.3413, 0.9977], ["Ga", 0.3321, 0.6659, 0.0021], ["Ga", 0.3328, 0.1688, 0.9975], ["Ga", 0.5002, 0.498, 0.0003], ["Ga", 0.6586, 0.8286, 0.9994], ["Ga", 0.4976, 0.0009, 0.0026], ["Ga", 0.6642, 0.3323, 0.0019], ["Ga", 0.831, 0.6677, 0.9976], ["Ga", 0.8263, 0.1641, 0.0013], ["N", 0.1635, 0.6689, 0.0139], ["N", 0.3281, 0.9997, 0.0132], ["N", 0.1655, 0.1731, 0.0116], ["N", 0.3308, 0.4972, 0.0141], ["N", 0.4978, 0.8347, 0.0152], ["N", 0.4972, 0.3303, 0.0145], ["N", 0.6659, 0.6661, 0.0141], ["N", 0.8295, 0.9982, 0.0131], ["N", 0.6642, 0.1663, 0.0159], ["N", 0.8296, 0.5018, 0.0138], ["N", 0.9976, 0.8363, 0.0129], ["N", 0.9953, 0.3334, 0.0132], ["Ga", 0.1664, 0.6678, 0.0568], ["Ga", 0.3317, 0.9999, 0.0565], ["Ga", 0.1668, 0.1678, 0.0557], ["Ga", 0.3329, 0.4988, 0.057], ["Ga", 0.5005, 0.8335, 0.0576], ["Ga", 0.499, 0.3325, 0.0571], ["Ga", 0.6672, 0.6666, 0.0566], ["Ga", 0.833, 0.9991, 0.0565], ["Ga", 0.6666, 0.1667, 0.0581], ["Ga", 0.8329, 0.501, 0.0569], ["Ga", 0.9998, 0.8337, 0.0561], ["Ga", 0.0001, 0.3335, 0.0568], ["N", 0.0, 0.5, 0.0711], ["N", 0.1667, 0.8333, 0.0711], ["N", 0.0, 0.0, 0.0711], ["N", 0.1667, 0.3333, 0.0711], ["N", 0.3333, 0.6667, 0.0711], ["N", 0.3333, 0.1667, 0.0711], ["N", 0.5, 0.5, 0.0711], ["N", 0.6667, 0.8333, 0.0711], ["N", 0.5, 0.0, 0.0711], ["N", 0.6667, 0.3333, 0.0711], ["N", 0.8333, 0.6667, 0.0711], ["N", 0.8333, 0.1667, 0.0711], ["Ga", 0.0, 0.5, 0.1141], ["Ga", 0.1667, 0.8333, 0.1141], ["Ga", 0.0, 0.0, 0.1141], ["Ga", 0.1667, 0.3333, 0.1141], ["Ga", 0.3333, 0.6667, 0.1141], ["Ga", 0.3333, 0.1667, 0.1141], ["Ga", 0.5, 0.5, 0.1141], ["Ga", 0.6667, 0.8333, 0.1141], ["Ga", 0.5, 0.0, 0.1141], ["Ga", 0.6667, 0.3333, 0.1141], ["Ga", 0.8333, 0.6667, 0.1141], ["Ga", 0.8333, 0.1667, 0.1141], ["N", 0.1667, 0.6667, 0.1282], ["N", 0.3333, 1.0, 0.1282], ["N", 0.1667, 0.1667, 0.1282], ["N", 0.3333, 0.5, 0.1282], ["N", 0.5, 0.8333, 0.1282], ["N", 0.5, 0.3333, 0.1282], ["N", 0.6667, 0.6667, 0.1282], ["N", 0.8333, 1.0, 0.1282], ["N", 0.6667, 0.1667, 0.1282], ["N", 0.8333, 0.5, 0.1282], ["N", 0.0, 0.8333, 0.1282], ["N", 1.0, 0.3333, 0.1282], ["Ga", 0.1667, 0.6667, 0.1712], ["Ga", 0.3333, 1.0, 0.1712], ["Ga", 0.1667, 0.1667, 0.1712], ["Ga", 0.3333, 0.5, 0.1712], ["Ga", 0.5, 0.8333, 0.1712], ["Ga", 0.5, 0.3333, 0.1712], ["Ga", 0.6667, 0.6667, 0.1712], ["Ga", 0.8333, 1.0, 0.1712], ["Ga", 0.6667, 0.1667, 0.1712], ["Ga", 0.8333, 0.5, 0.1712], ["Ga", 0.0, 0.8333, 0.1712], ["Ga", 1.0, 0.3333, 0.1712], ["N", 0.0, 0.5, 0.1852], ["N", 0.1667, 0.8333, 0.1852], ["N", 0.0, 0.0, 0.1852], ["N", 0.1667, 0.3333, 0.1852], ["N", 0.3333, 0.6667, 0.1852], ["N", 0.3333, 0.1667, 0.1852], ["N", 0.5, 0.5, 0.1852], ["N", 0.6667, 0.8333, 0.1852], ["N", 0.5, 0.0, 0.1852], ["N", 0.6667, 0.3333, 0.1852], ["N", 0.8333, 0.6667, 0.1852], ["N", 0.8333, 0.1667, 0.1852], ["Ga", 0.0, 0.5, 0.2282], ["Ga", 0.1667, 0.8333, 0.2282], ["Ga", 0.0, 0.0, 0.2282], ["Ga", 0.1667, 0.3333, 0.2282], ["Ga", 0.3333, 0.6667, 0.2282], ["Ga", 0.3333, 0.1667, 0.2282], ["Ga", 0.5, 0.5, 0.2282], ["Ga", 0.6667, 0.8333, 0.2282], ["Ga", 0.5, 0.0, 0.2282], ["Ga", 0.6667, 0.3333, 0.2282], ["Ga", 0.8333, 0.6667, 0.2282], ["Ga", 0.8333, 0.1667, 0.2282], ["N", 0.1667, 0.6667, 0.2423], ["N", 0.3333, 1.0, 0.2423], ["N", 0.1667, 0.1667, 0.2423], ["N", 0.3333, 0.5, 0.2423], ["N", 0.5, 0.8333, 0.2423], ["N", 0.5, 0.3333, 0.2423], ["N", 0.6667, 0.6667, 0.2423], ["N", 0.8333, 1.0, 0.2423], ["N", 0.6667, 0.1667, 0.2423], ["N", 0.8333, 0.5, 0.2423], ["N", 0.0, 0.8333, 0.2423], ["N", 1.0, 0.3333, 0.2423], ["H", 0.3333, 1.0, 0.2647], ["H", 0.1667, 0.1667, 0.2647], ["H", 0.3333, 0.5, 0.2647], ["H", 0.5, 0.8333, 0.2647], ["H", 0.6667, 0.6667, 0.2647], ["H", 0.6667, 0.1667, 0.2647], ["H", 0.8333, 0.5, 0.2647], ["H", 0.0, 0.8333, 0.2647], ["H", 1.0, 0.3333, 0.2647], ["O", 0.2606, 0.958, 0.7721], ["O", 0.4462, 0.4563, 0.9005], ["Y", 0.1407, 0.9816, 0.8104], ["Y", 0.3783, 0.8617, 0.6884], ["O", 0.3697, 0.561, 0.7687], ["Y", 0.0123, 0.1159, 0.7412], ["O", 0.1111, 0.1531, 0.9002], ["Y", 0.7768, 0.9702, 0.6791], ["O", 0.6446, 0.2104, 0.7821], ["O", 0.4531, 0.4018, 0.8379], ["O", 0.4718, 0.3223, 0.7751], ["Y", 0.52, 0.4767, 0.743], ["O", 0.8789, 0.9239, 0.7134], ["O", 0.8654, 0.1843, 0.6561], ["O", 0.0216, 0.739, 0.7168], ["O", 0.9916, 0.5119, 0.9597], ["O", 0.3646, 0.6717, 0.6588], ["O", 0.444, 0.0481, 0.7178], ["O", 0.5174, 0.0171, 0.9608], ["Y", 0.7792, 0.837, 0.8063], ["O", 0.9233, 0.6472, 0.7772], ["O", 0.2699, 0.8921, 0.8982], ["O", 0.944, 0.8242, 0.8325], ["O", 0.6052, 0.7039, 0.8368], ["O", 0.1327, 0.3706, 0.9552], ["Y", 0.2679, 0.2693, 0.6859], ["O", 0.8185, 0.0048, 0.9], ["Y", 0.4071, 0.5475, 0.8167], ["Y", 0.9663, 0.9879, 0.8683], ["Y", 0.1912, 0.025, 0.9248], ["O", 0.0055, 0.5849, 0.8715], ["O", 0.6666, 0.7244, 0.8989], ["O", 0.7927, 0.1561, 0.9596], ["Y", 0.3406, 0.1418, 0.7437], ["O", 0.7368, 0.5352, 0.7286], ["O", 0.5701, 0.9223, 0.7793], ["O", 0.003, 0.4598, 0.6599], ["Y", 0.5165, 0.3375, 0.9302], ["Y", 0.5554, 0.2918, 0.817], ["O", 0.9856, 0.8496, 0.904], ["O", 0.3055, 0.7246, 0.7293], ["Y", 0.6532, 0.0998, 0.7418], ["Y", 0.9568, 0.6114, 0.8252], ["O", 0.7357, 0.4735, 0.8411], ["Y", 0.2075, 0.4834, 0.7333], ["Si", 0.6536, 0.1582, 0.9476], ["O", 0.7018, 0.3787, 0.6557], ["O", 0.8031, 0.9999, 0.8358], ["Y", 0.3435, 0.8282, 0.9377], ["Y", 0.4517, 0.0586, 0.8743], ["Y", 0.631, 0.5535, 0.87], ["Y", 0.4755, 0.6249, 0.9319], ["Y", 0.278, 0.304, 0.8706], ["Y", 0.8599, 0.7534, 0.7437], ["Y", 0.7953, 0.1779, 0.8098], ["Y", 0.5476, 0.2125, 0.6824], ["Y", 0.8304, 0.4215, 0.7613], ["O", 0.0338, 0.5053, 0.7431], ["Y", 0.8076, 0.3666, 0.8788], ["O", 0.6311, 0.77, 0.6574], ["Y", 0.2449, 0.6792, 0.8712], ["O", 0.9987, 0.0211, 0.9572], ["O", 0.0442, 0.2933, 0.7016], ["O", 0.6393, 0.8046, 0.9596], ["O", 0.6619, 0.1907, 0.848], ["O", 0.442, 0.7707, 0.9024], ["O", 0.2339, 0.2993, 0.7395], ["O", 0.3735, 0.0784, 0.8291], ["O", 0.8824, 0.6804, 0.659], ["O", 0.2674, 0.5068, 0.8522], ["O", 0.3393, 0.1701, 0.9573], ["Si", 0.4839, 0.6332, 0.6704], ["O", 0.6062, 0.9214, 0.7107], ["O", 0.9781, 0.9553, 0.7752], ["O", 0.506, 0.4835, 0.9607], ["O", 0.531, 0.0197, 0.6573], ["O", 0.1512, 0.3328, 0.6523], ["O", 0.8479, 0.6793, 0.9573], ["O", 0.9713, 0.9961, 0.6553], ["O", 0.6318, 0.1654, 0.9123], ["O", 0.6569, 0.2967, 0.9614], ["O", 0.2074, 0.8463, 0.6587], ["O", 0.1863, 0.7433, 0.8109], ["Y", 0.5153, 0.7641, 0.7466], ["O", 0.3766, 0.1857, 0.8944], ["Y", 0.0534, 0.8875, 0.6816], ["Y", 0.6247, 0.8665, 0.8722], ["O", 0.1624, 0.8389, 0.9563], ["O", 0.1701, 0.6069, 0.9186], ["O", 0.1691, 0.0707, 0.7106], ["O", 0.7348, 0.4794, 0.9042], ["O", 0.8607, 0.1612, 0.7624], ["Y", 0.1378, 0.7301, 0.7567], ["Si", 0.0773, 0.4658, 0.9378], ["Si", 0.0114, 0.3187, 0.6683], ["O", 0.966, 0.3587, 0.9128], ["O", 0.3406, 0.6615, 0.9625], ["O", 0.7386, 0.2925, 0.7151], ["O", 0.4567, 0.3123, 0.7094], ["O", 0.3476, 0.1732, 0.6561], ["Y", 0.9744, 0.6582, 0.9215], ["O", 0.6626, 0.7028, 0.7661], ["Y", 0.8578, 0.5157, 0.6901], ["O", 0.1338, 0.1317, 0.8389], ["Y", 0.8155, 0.8347, 0.9342], ["Y", 0.9643, 0.1691, 0.9292], ["Y", 0.4015, 0.9198, 0.806], ["O", 0.9067, 0.4017, 0.8066], ["O", 0.4615, 0.6001, 0.7056], ["O", 0.4642, 0.4917, 0.6553], ["O", 0.4422, 0.8682, 0.8492]]}, "structure_after_r2scan": {"lattice_angstrom": [[9.567, 5.524, 0.0], [-9.567, 5.524, 0.0], [0.0, 0.0, 45.518]], "sites_fractional": [["Ga", 0.0027, 0.4972, 0.6178], ["Ga", 0.1767, 0.836, 0.6188], ["Ga", 0.0001, 0.0012, 0.6164], ["Ga", 0.17, 0.3337, 0.6126], ["Ga", 0.336, 0.6654, 0.6172], ["Ga", 0.3369, 0.1646, 0.6165], ["Ga", 0.5003, 0.4945, 0.6155], ["Ga", 0.6613, 0.8208, 0.6152], ["Ga", 0.5063, 0.0038, 0.6175], ["Ga", 0.6757, 0.3425, 0.6166], ["Ga", 0.8441, 0.6695, 0.6198], ["Ga", 0.8347, 0.1678, 0.6149], ["N", 0.1693, 0.6645, 0.6043], ["N", 0.3392, 0.9998, 0.6023], ["N", 0.1692, 0.1655, 0.6019], ["N", 0.337, 0.5022, 0.6014], ["N", 0.501, 0.8326, 0.6028], ["N", 0.5037, 0.3324, 0.6021], ["N", 0.6722, 0.6612, 0.603], ["N", 0.8272, 0.9948, 0.603], ["N", 0.6709, 0.1716, 0.6025], ["N", 0.8436, 0.5058, 0.6026], ["N", 0.0081, 0.8366, 0.6035], ["N", 0.0011, 0.3332, 0.6012], ["Ga", 0.1667, 0.6665, 0.5603], ["Ga", 0.3338, 0.9997, 0.5598], ["Ga", 0.1672, 0.1657, 0.5592], ["Ga", 0.3343, 0.5012, 0.5588], ["Ga", 0.4999, 0.8337, 0.5597], ["Ga", 0.5004, 0.3329, 0.5594], ["Ga", 0.6683, 0.6655, 0.5597], ["Ga", 0.8324, 0.9992, 0.5595], ["Ga", 0.6666, 0.1674, 0.5596], ["Ga", 0.835, 0.5014, 0.5599], ["Ga", 0.0013, 0.8331, 0.5605], ["Ga", 0.9996, 0.334, 0.5587], ["N", 0.0, 0.5, 0.5453], ["N", 0.1667, 0.8333, 0.5453], ["N", 0.0, 0.0, 0.5453], ["N", 0.1667, 0.3333, 0.5453], ["N", 0.3333, 0.6667, 0.5453], ["N", 0.3333, 0.1667, 0.5453], ["N", 0.5, 0.5, 0.5453], ["N", 0.6667, 0.8333, 0.5453], ["N", 0.5, 0.0, 0.5453], ["N", 0.6667, 0.3333, 0.5453], ["N", 0.8333, 0.6667, 0.5453], ["N", 0.8333, 0.1667, 0.5453], ["Ga", 0.0, 0.5, 0.5023], ["Ga", 0.1667, 0.8333, 0.5023], ["Ga", 0.0, 0.0, 0.5023], ["Ga", 0.1667, 0.3333, 0.5023], ["Ga", 0.3333, 0.6667, 0.5023], ["Ga", 0.3333, 0.1667, 0.5023], ["Ga", 0.5, 0.5, 0.5023], ["Ga", 0.6667, 0.8333, 0.5023], ["Ga", 0.5, 0.0, 0.5023], ["Ga", 0.6667, 0.3333, 0.5023], ["Ga", 0.8333, 0.6667, 0.5023], ["Ga", 0.8333, 0.1667, 0.5023], ["N", 0.1667, 0.6667, 0.4882], ["N", 0.3333, 1.0, 0.4882], ["N", 0.1667, 0.1667, 0.4882], ["N", 0.3333, 0.5, 0.4882], ["N", 0.5, 0.8333, 0.4882], ["N", 0.5, 0.3333, 0.4882], ["N", 0.6667, 0.6667, 0.4882], ["N", 0.8333, 1.0, 0.4882], ["N", 0.6667, 0.1667, 0.4882], ["N", 0.8333, 0.5, 0.4882], ["N", 0.0, 0.8333, 0.4882], ["N", 1.0, 0.3333, 0.4882], ["Ga", 0.1667, 0.6667, 0.4452], ["Ga", 0.3333, 1.0, 0.4452], ["Ga", 0.1667, 0.1667, 0.4452], ["Ga", 0.3333, 0.5, 0.4452], ["Ga", 0.5, 0.8333, 0.4452], ["Ga", 0.5, 0.3333, 0.4452], ["Ga", 0.6667, 0.6667, 0.4452], ["Ga", 0.8333, 1.0, 0.4452], ["Ga", 0.6667, 0.1667, 0.4452], ["Ga", 0.8333, 0.5, 0.4452], ["Ga", 0.0, 0.8333, 0.4452], ["Ga", 1.0, 0.3333, 0.4452], ["N", 0.0, 0.5, 0.4312], ["N", 0.1667, 0.8333, 0.4312], ["N", 0.0, 0.0, 0.4312], ["N", 0.1667, 0.3333, 0.4312], ["N", 0.3333, 0.6667, 0.4312], ["N", 0.3333, 0.1667, 0.4312], ["N", 0.5, 0.5, 0.4312], ["N", 0.6667, 0.8333, 0.4312], ["N", 0.5, 0.0, 0.4312], ["N", 0.6667, 0.3333, 0.4312], ["N", 0.8333, 0.6667, 0.4312], ["N", 0.8333, 0.1667, 0.4312], ["Ga", 0.0, 0.5, 0.3882], ["Ga", 0.1667, 0.8333, 0.3882], ["Ga", 0.0, 0.0, 0.3882], ["Ga", 0.1667, 0.3333, 0.3882], ["Ga", 0.3333, 0.6667, 0.3882], ["Ga", 0.3333, 0.1667, 0.3882], ["Ga", 0.5, 0.5, 0.3882], ["Ga", 0.6667, 0.8333, 0.3882], ["Ga", 0.5, 0.0, 0.3882], ["Ga", 0.6667, 0.3333, 0.3882], ["Ga", 0.8333, 0.6667, 0.3882], ["Ga", 0.8333, 0.1667, 0.3882], ["N", 0.1667, 0.6667, 0.3741], ["N", 0.3333, 1.0, 0.3741], ["N", 0.1667, 0.1667, 0.3741], ["N", 0.3333, 0.5, 0.3741], ["N", 0.5, 0.8333, 0.3741], ["N", 0.5, 0.3333, 0.3741], ["N", 0.6667, 0.6667, 0.3741], ["N", 0.8333, 1.0, 0.3741], ["N", 0.6667, 0.1667, 0.3741], ["N", 0.8333, 0.5, 0.3741], ["N", 0.0, 0.8333, 0.3741], ["N", 1.0, 0.3333, 0.3741], ["H", 0.3333, 1.0, 0.3517], ["H", 0.1667, 0.1667, 0.3517], ["H", 0.3333, 0.5, 0.3517], ["H", 0.5, 0.8333, 0.3517], ["H", 0.6667, 0.6667, 0.3517], ["H", 0.6667, 0.1667, 0.3517], ["H", 0.8333, 0.5, 0.3517], ["H", 0.0, 0.8333, 0.3517], ["H", 1.0, 0.3333, 0.3517], ["Ga", 0.9951, 0.5024, 0.0007], ["Ga", 0.1602, 0.8335, 0.9977], ["Ga", 0.9984, 0.0035, 0.9983], ["Ga", 0.1632, 0.3408, 0.9977], ["Ga", 0.3315, 0.6654, 0.002], ["Ga", 0.332, 0.1681, 0.9976], ["Ga", 0.4995, 0.4977, 0.0003], ["Ga", 0.658, 0.828, 0.9995], ["Ga", 0.4971, 0.0005, 0.0029], ["Ga", 0.6636, 0.3318, 0.0018], ["Ga", 0.8304, 0.6675, 0.9978], ["Ga", 0.8257, 0.1636, 0.0013], ["N", 0.163, 0.6684, 0.0139], ["N", 0.3279, 0.9994, 0.0134], ["N", 0.1651, 0.1729, 0.0118], ["N", 0.3302, 0.4968, 0.0141], ["N", 0.4973, 0.8343, 0.0153], ["N", 0.4969, 0.33, 0.0145], ["N", 0.6652, 0.6655, 0.0142], ["N", 0.8289, 0.9981, 0.0132], ["N", 0.6639, 0.1662, 0.0159], ["N", 0.8292, 0.5012, 0.0138], ["N", 0.9973, 0.8364, 0.013], ["N", 0.9948, 0.3329, 0.0132], ["Ga", 0.1663, 0.6679, 0.0567], ["Ga", 0.3316, 0.9998, 0.0564], ["Ga", 0.1667, 0.1679, 0.0557], ["Ga", 0.3328, 0.4988, 0.0569], ["Ga", 0.5004, 0.8335, 0.0575], ["Ga", 0.499, 0.3325, 0.0569], ["Ga", 0.6671, 0.6665, 0.0566], ["Ga", 0.8329, 0.9991, 0.0564], ["Ga", 0.6665, 0.1667, 0.0581], ["Ga", 0.8328, 0.501, 0.0568], ["Ga", 0.9997, 0.8337, 0.056], ["Ga", 1.0, 0.3334, 0.0567], ["N", 0.0, 0.5, 0.0711], ["N", 0.1667, 0.8333, 0.0711], ["N", 0.0, 0.0, 0.0711], ["N", 0.1667, 0.3333, 0.0711], ["N", 0.3333, 0.6667, 0.0711], ["N", 0.3333, 0.1667, 0.0711], ["N", 0.5, 0.5, 0.0711], ["N", 0.6667, 0.8333, 0.0711], ["N", 0.5, 0.0, 0.0711], ["N", 0.6667, 0.3333, 0.0711], ["N", 0.8333, 0.6667, 0.0711], ["N", 0.8333, 0.1667, 0.0711], ["Ga", 0.0, 0.5, 0.1141], ["Ga", 0.1667, 0.8333, 0.1141], ["Ga", 0.0, 0.0, 0.1141], ["Ga", 0.1667, 0.3333, 0.1141], ["Ga", 0.3333, 0.6667, 0.1141], ["Ga", 0.3333, 0.1667, 0.1141], ["Ga", 0.5, 0.5, 0.1141], ["Ga", 0.6667, 0.8333, 0.1141], ["Ga", 0.5, 0.0, 0.1141], ["Ga", 0.6667, 0.3333, 0.1141], ["Ga", 0.8333, 0.6667, 0.1141], ["Ga", 0.8333, 0.1667, 0.1141], ["N", 0.1667, 0.6667, 0.1282], ["N", 0.3333, 1.0, 0.1282], ["N", 0.1667, 0.1667, 0.1282], ["N", 0.3333, 0.5, 0.1282], ["N", 0.5, 0.8333, 0.1282], ["N", 0.5, 0.3333, 0.1282], ["N", 0.6667, 0.6667, 0.1282], ["N", 0.8333, 1.0, 0.1282], ["N", 0.6667, 0.1667, 0.1282], ["N", 0.8333, 0.5, 0.1282], ["N", 0.0, 0.8333, 0.1282], ["N", 1.0, 0.3333, 0.1282], ["Ga", 0.1667, 0.6667, 0.1712], ["Ga", 0.3333, 1.0, 0.1712], ["Ga", 0.1667, 0.1667, 0.1712], ["Ga", 0.3333, 0.5, 0.1712], ["Ga", 0.5, 0.8333, 0.1712], ["Ga", 0.5, 0.3333, 0.1712], ["Ga", 0.6667, 0.6667, 0.1712], ["Ga", 0.8333, 1.0, 0.1712], ["Ga", 0.6667, 0.1667, 0.1712], ["Ga", 0.8333, 0.5, 0.1712], ["Ga", 0.0, 0.8333, 0.1712], ["Ga", 1.0, 0.3333, 0.1712], ["N", 0.0, 0.5, 0.1852], ["N", 0.1667, 0.8333, 0.1852], ["N", 0.0, 0.0, 0.1852], ["N", 0.1667, 0.3333, 0.1852], ["N", 0.3333, 0.6667, 0.1852], ["N", 0.3333, 0.1667, 0.1852], ["N", 0.5, 0.5, 0.1852], ["N", 0.6667, 0.8333, 0.1852], ["N", 0.5, 0.0, 0.1852], ["N", 0.6667, 0.3333, 0.1852], ["N", 0.8333, 0.6667, 0.1852], ["N", 0.8333, 0.1667, 0.1852], ["Ga", 0.0, 0.5, 0.2282], ["Ga", 0.1667, 0.8333, 0.2282], ["Ga", 0.0, 0.0, 0.2282], ["Ga", 0.1667, 0.3333, 0.2282], ["Ga", 0.3333, 0.6667, 0.2282], ["Ga", 0.3333, 0.1667, 0.2282], ["Ga", 0.5, 0.5, 0.2282], ["Ga", 0.6667, 0.8333, 0.2282], ["Ga", 0.5, 0.0, 0.2282], ["Ga", 0.6667, 0.3333, 0.2282], ["Ga", 0.8333, 0.6667, 0.2282], ["Ga", 0.8333, 0.1667, 0.2282], ["N", 0.1667, 0.6667, 0.2423], ["N", 0.3333, 1.0, 0.2423], ["N", 0.1667, 0.1667, 0.2423], ["N", 0.3333, 0.5, 0.2423], ["N", 0.5, 0.8333, 0.2423], ["N", 0.5, 0.3333, 0.2423], ["N", 0.6667, 0.6667, 0.2423], ["N", 0.8333, 1.0, 0.2423], ["N", 0.6667, 0.1667, 0.2423], ["N", 0.8333, 0.5, 0.2423], ["N", 0.0, 0.8333, 0.2423], ["N", 1.0, 0.3333, 0.2423], ["H", 0.3333, 1.0, 0.2647], ["H", 0.1667, 0.1667, 0.2647], ["H", 0.3333, 0.5, 0.2647], ["H", 0.5, 0.8333, 0.2647], ["H", 0.6667, 0.6667, 0.2647], ["H", 0.6667, 0.1667, 0.2647], ["H", 0.8333, 0.5, 0.2647], ["H", 0.0, 0.8333, 0.2647], ["H", 1.0, 0.3333, 0.2647], ["O", 0.2637, 0.9592, 0.7723], ["O", 0.4433, 0.4535, 0.9006], ["Y", 0.1366, 0.9691, 0.8108], ["Y", 0.3787, 0.8604, 0.6887], ["O", 0.3676, 0.5614, 0.7688], ["Y", 0.0141, 0.1152, 0.7419], ["O", 0.1083, 0.1507, 0.9], ["Y", 0.7784, 0.9705, 0.6796], ["O", 0.6412, 0.2045, 0.782], ["O", 0.4521, 0.3985, 0.8383], ["O", 0.4769, 0.3269, 0.775], ["Y", 0.5194, 0.4771, 0.7424], ["O", 0.8795, 0.9253, 0.714], ["O", 0.8651, 0.1841, 0.6564], ["O", 0.0214, 0.7385, 0.7172], ["O", 0.9913, 0.5112, 0.96], ["O", 0.3644, 0.6711, 0.6589], ["O", 0.4453, 0.0472, 0.7181], ["O", 0.5154, 0.0147, 0.9612], ["Y", 0.7758, 0.8376, 0.8061], ["O", 0.9224, 0.6469, 0.7774], ["O", 0.2684, 0.8911, 0.8985], ["O", 0.9351, 0.8178, 0.8328], ["O", 0.6026, 0.7017, 0.8369], ["O", 0.1307, 0.369, 0.9554], ["Y", 0.2668, 0.2665, 0.6863], ["O", 0.8159, 0.0017, 0.9002], ["Y", 0.4059, 0.5427, 0.8165], ["Y", 0.9628, 0.9832, 0.8683], ["Y", 0.1893, 0.023, 0.9246], ["O", 0.0035, 0.5815, 0.8716], ["O", 0.663, 0.7221, 0.8991], ["O", 0.7907, 0.1541, 0.9598], ["Y", 0.3438, 0.1423, 0.744], ["O", 0.737, 0.5356, 0.7288], ["O", 0.5733, 0.9204, 0.78], ["O", 0.0023, 0.4598, 0.6602], ["Y", 0.5134, 0.3352, 0.9302], ["Y", 0.5557, 0.2903, 0.8172], ["O", 0.9832, 0.847, 0.9043], ["O", 0.3051, 0.725, 0.7298], ["Y", 0.6555, 0.0996, 0.7416], ["Y", 0.9512, 0.6089, 0.8255], ["O", 0.7332, 0.4705, 0.8419], ["Y", 0.2074, 0.4845, 0.7333], ["Si", 0.6512, 0.1556, 0.9477], ["O", 0.7001, 0.3771, 0.656], ["O", 0.8011, 0.9988, 0.8362], ["Y", 0.3418, 0.8267, 0.9376], ["Y", 0.4501, 0.0575, 0.8743], ["Y", 0.6276, 0.5514, 0.8701], ["Y", 0.4737, 0.6229, 0.9317], ["Y", 0.2763, 0.2997, 0.8705], ["Y", 0.8597, 0.7534, 0.7438], ["Y", 0.793, 0.1748, 0.8097], ["Y", 0.5465, 0.2098, 0.6825], ["Y", 0.8282, 0.4212, 0.7613], ["O", 0.0356, 0.5057, 0.745], ["Y", 0.8063, 0.3658, 0.8786], ["O", 0.6315, 0.7711, 0.6578], ["Y", 0.2437, 0.6792, 0.8712], ["O", 0.9955, 0.0201, 0.9574], ["O", 0.0408, 0.2935, 0.7022], ["O", 0.6381, 0.8024, 0.96], ["O", 0.6609, 0.1884, 0.848], ["O", 0.4406, 0.7699, 0.9025], ["O", 0.2363, 0.3012, 0.7393], ["O", 0.3741, 0.0785, 0.8293], ["O", 0.882, 0.6822, 0.6593], ["O", 0.2692, 0.5071, 0.8521], ["O", 0.3369, 0.1673, 0.9575], ["Si", 0.4842, 0.6335, 0.6704], ["O", 0.6062, 0.9205, 0.7108], ["O", 0.9777, 0.9526, 0.7757], ["O", 0.5032, 0.4818, 0.9608], ["O", 0.5312, 0.0184, 0.6575], ["O", 0.1514, 0.3331, 0.6529], ["O", 0.8462, 0.6788, 0.9576], ["O", 0.975, 0.9988, 0.6559], ["O", 0.629, 0.1614, 0.9125], ["O", 0.6538, 0.294, 0.9615], ["O", 0.2075, 0.8454, 0.659], ["O", 0.1807, 0.7542, 0.8123], ["Y", 0.5153, 0.7641, 0.7469], ["O", 0.3742, 0.1834, 0.8947], ["Y", 0.0551, 0.8873, 0.6819], ["Y", 0.622, 0.8646, 0.8719], ["O", 0.1612, 0.838, 0.9566], ["O", 0.1685, 0.605, 0.9186], ["O", 0.1699, 0.0697, 0.7115], ["O", 0.7322, 0.4772, 0.9045], ["O", 0.8603, 0.1572, 0.7628], ["Y", 0.1375, 0.7312, 0.757], ["Si", 0.0758, 0.4643, 0.9378], ["Si", 0.0108, 0.3188, 0.6686], ["O", 0.9626, 0.3571, 0.9132], ["O", 0.3391, 0.6603, 0.9626], ["O", 0.7389, 0.293, 0.7154], ["O", 0.4568, 0.3107, 0.7094], ["O", 0.3464, 0.1706, 0.6564], ["Y", 0.9704, 0.6549, 0.9216], ["O", 0.661, 0.7007, 0.7661], ["Y", 0.8539, 0.5153, 0.69], ["O", 0.1337, 0.1224, 0.8395], ["Y", 0.8131, 0.833, 0.9341], ["Y", 0.9616, 0.1669, 0.9288], ["Y", 0.404, 0.9229, 0.806], ["O", 0.9004, 0.3993, 0.8069], ["O", 0.4626, 0.6023, 0.7056], ["O", 0.4655, 0.4919, 0.6556], ["O", 0.439, 0.867, 0.8492]]}, "definitions": "The barrier for holes is the channel's valence edge less the insulator's, and that for electrons is the insulator's conduction edge less the channel's. By our own rule, the glass's valence edge passes over one filled level for every 20 anions, which in oxides usually puts it 0.2 to 0.7 eV under the highest, and with nitrogen can put it further. Its conduction edge passes over up to as many empty levels that are spread over fewer than ten atoms.", "run_times": ["r²SCAN and HSE06 on the channel's crystal (4 atoms): 11 s on 16 vCPUs (Intel Xeon).", "melt, quench and vibrations of the glass with PET-MAD, 6 runs (102 atoms): 940 to 2,115 s each on 4 vCPUs (AMD EPYC, Intel Xeon).", "r²SCAN relaxation of the glass in the DFT code, 6 runs (102 atoms): 167 to 469 s each on 16 vCPUs (AMD EPYC, Intel Xeon).", "levels of the glass in the DFT code, once with HSE06 and twice with dielectric-dependent PBE0, 6 runs (102 atoms): 212 to 444 s each on 16 vCPUs (AMD EPYC, Intel Xeon).", "melt and quench of the insulator on the channel with PET-MAD, 10 runs (279 atoms): 1,203 to 3,308 s each on 16 vCPUs (AMD EPYC).", "r²SCAN relaxation of the stack in the DFT code, 10 runs (369 atoms): 279 to 573 s each on 16 vCPUs (AMD EPYC, Intel Xeon)."]}